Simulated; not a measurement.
{"formula": "Ti2FeRh", "space_group": "Fm-3m", "property": "magnetic ground state among collinear orders", "method": {"name": "r²SCAN", "program": "dft", "known_error": "On metals of V to Ni other than oxides and halides in our tests, it told rightly whether a magnet has a net moment or is an antiferromagnet in 82 of 96, made strong magnets' net moments 14% too large on average, and gave moments to 13 of 22 that have no magnetic order. Its competing phases and elements may have used any of our builds. Put on one zero, their energies agreed within 0.13 meV per atom in nine of ten, but about one magnetic run in fifty ended in another state."}, "notes": ["The moments are spins alone, and a site's is that within a sphere whose radius is about 0.4 of its atom's shortest bond.", "The polarisation is averaged over about 0.1 eV.", "Moments that are too large can reverse the polarisation's sign, as they do in iron.", "r²SCAN puts the magnetic metals Cr, Fe and Co too low in energy beside many of their compounds, so one that has been made can seem unstable, most of all where that element is among its competing phases.", "In our tests r²SCAN made most magnetic metals' net moments too large, a few by over half. A weak moment can be several times too large, and even a large one may not be real."], "caution": "Some of these results are doubtful; see the notes after them.", "values": {"magnetic_order": "ferromagnetic", "kind_of_order_is_decided_in_this_method": true, "net_moment_μB_per_formula_unit": 0.83, "magnetisation_T": 0.17, "site_moments_μB": {"Ti": -0.44, "Fe": 1.89, "Rh": 0.28}, "spin_polarisation_at_fermi_level_percent": 44, "list_of_orders": [{"order": "parallel spins", "energy_meV_per_magnetic_atom": 0}, {"order": "spins opposed in 2/3 of the Fe–Fe pairs at 4.31 Å and none at 6.09 Å", "energy_meV_per_magnetic_atom": 34}, {"order": "spins opposed in 1/3 of the Fe–Fe pairs at 4.31 Å and 1/3 at 6.09 Å", "energy_meV_per_magnetic_atom": 62}, {"order": "spins opposed in 2/3 of the Fe–Fe pairs at 4.31 Å and 1/3 at 6.09 Å", "energy_meV_per_magnetic_atom": 85}]}, "structure": {"cell": {"a": 6.094}, "sites": [["Ti", "8c", 0.25, 0.25, 0.25], ["Fe", "4a", 0, 0, 0], ["Rh", "4b", 0.5, 0.5, 0.5]], "relaxed_in": "r²SCAN", "starting_structure": "a calculated one from the Alexandria database"}, "ground_state": {"method": "r²SCAN", "program": "dft", "energy_above_hull_meV_per_atom": 34}, "notes_on_the_results": {"notes": ["By their coarse meshes of k-points, the list's energies can be several meV off.", "The crystal lies 34 meV per atom above another structure of this formula, one from Alexandria in space group P4/mmm.", "The opposed moments on Ti are too small to count in the order's name, and over 0.5 μB they would make it ferrimagnetic.", "This is the lowest state found from ten collinear starts. The list's distances and energies, per Fe, are from rougher runs with fewer k-points, on the structure relaxed from parallel spins. With the two compared states relaxed and with the full k-points, the best other state lies 33 meV per Fe higher. The list leaves out further states, from +153 up."]}}